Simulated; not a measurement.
{"formula": "CaLa3Y3Se8", "space_group": "R-3m", "property": "electric field gradients and quadrupole couplings", "method": {"name": "r²SCAN+rVV10", "program": "dft", "known_error": "In our tests on 74 crystals, 83 quadrupole couplings of various elements lay typically 10% from the measured ones, and within 25% four times in five, though small ones can be far off."}, "notes": ["The gradients are for atoms at rest. Vzz is the tensor's principal value of largest size. A coupling is the size of eQVzz/h, for the isotope's tabulated quadrupole moment Q (Stone, IAEA, INDC(NDS)-0833, 2021). A site's number counts its element's sites in the structure's order."], "caution": "Some of these results are doubtful; see the notes after them.", "structure": {"cell": {"a": 8.272, "c": 20.679}, "sites": [["Ca", "3a", 0, 0, 0], ["La", "9d", 0.5, 0, 0.5], ["Y", "9e", 0.5, 0, 0], ["Se", "6c", 0, 0, 0.256], ["Se", "18h", 0.163, 0.837, 0.5875]], "relaxed_in": "r²SCAN+rVV10", "starting_structure": "a calculated one from the Alexandria database"}, "values": {"sites": {"Ca": {"Vzz_1e21_V_per_m2": 0.18, "asymmetry": 0.0, "isotope": "43Ca", "quadrupole_coupling_size_MHz": 0.177, "highest_NQR_line_MHz": 0.038}, "La": {"Vzz_1e21_V_per_m2": -1.7, "asymmetry": 0.76, "Vzz_axis": "at 48° to its shortest bond (to Se)", "isotope": "139La", "quadrupole_coupling_size_MHz": 8.45, "highest_NQR_line_MHz": 1.7}, "Y": {"Vzz_1e21_V_per_m2": 0.86, "asymmetry": 0.4}, "Se1": {"Vzz_1e21_V_per_m2": null}, "Se2": {"Vzz_1e21_V_per_m2": -2.97, "asymmetry": 0.07}}}, "ground_state": {"method": "r²SCAN+rVV10", "program": "dft", "energy_above_hull_meV_per_atom": 19, "magnetic_order": "none"}, "notes_on_the_results": {"notes": ["In 10²¹ V/m², Vzz comes out as −0.26 (asymmetry 0.00) at Se1. That isn't given as a value, since it changes much with the k-points.", "At Ca, Y and Se2, a coarser mesh of k-points may change the gradient by up to a quarter, or by 0.04 × 10²¹ V/m² where it is small."]}, "run_times": {"this_property": ["r²SCAN+rVV10 single point with electric field gradients, 2 runs (15 atoms): 15 s (6×6×6 k-mesh) and 23 s (8×8×8 k-mesh) on 16 vCPUs (AMD EPYC)."]}}